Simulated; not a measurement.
{"step": "MoF5* + Si* → MoF4* + SiF*", "face": "hexagonal MoSi₂(10-11)", "about": "Part of a network of reactions for the thermal atomic layer deposition of MoSi2 on itself. The slab was cut from the crystal at rev-vdW-DF2's lattice (a = 4.612, c = 6.600 Å), and is 6.8 Å thick, with its lowest 45% of atoms held and Si outermost. In rev-vdW-DF2 it had the lowest surface energy, by only 0.7%, of 24 endings of 6 low-index faces that aren't polar, each in its smallest cell, at chemical potentials midway between those of the film's equilibria with its two neighbouring solids. In rev-vdW-DF2's tests of this slab with Cl, CO and an adatom, a finer k-mesh than the energies' moved an energy of adsorption by up to 0.02 eV (1.5%), a wider cell (where the site was the same) by 0.02 eV (1.3%), and more held layers by 0.03 eV (2.0%), where the percentages are of those energies' mean size. The solid MoSi2 of a cycle's reactions is the usual form, against which this one's static energy is +0.028 eV an atom in rev-vdW-DF2. The film is taken to be this form of the crystal, though it may grow in another, or be amorphous.", "method": "Plane-wave PAW DFT in our DFT code. rev-vdW-DF2 made the structures and vibrations, from starts that learned potentials proposed, and r²SCAN+rVV10, optB88-vdW and RPBE are single points on those structures. optB88-vdW is close kin to rev-vdW-DF2, so their agreement shows little, and RPBE has no dispersion, so it binds large fragments too weakly. A star marks what is adsorbed. Each fragment is alone in its cell on a clean face, where a film that grows is crowded and rough. Energies are electronic, with no zero-point energy unless they say so. The slab is Mo18Si42, with its lowest 27 atoms held, in a cell of 1.07 nm² by 22.5 Å, with a dipole correction. Its k-mesh is 2×2 shifted for structures and 3×3 for energies, which are extrapolated from a Gaussian smearing of 0.2 eV. Each energy had a search for lower electronic states. rev-vdW-DF2's also tested for a magnet, and the other methods have spin only where it found one. Wavenumbers are with the slab held still, so by the reduced mass the stretch of a bond to one of its atoms is too low, by up to about half where that atom is much the lighter. Reactants and products are each at their lowest found, and apart, from runs that aren't among those timed here. For a metal complex that any cycle doses, a whole silane, H2, O2, O3 and N2O, that is only among the forms in which it lands from the gas. Atoms count as bonded within 1.22 times the sum of their covalent radii plus 0.1 Å, and hollows of different stacking aren't told apart.", "search": "The learned potential PET-MAD began 18 scans and 40 guesses with the bonds half made, and refined the lowest, which it also tried at 24 other places. Another learned potential climbed from 32 copies of the lowest tops. DFT tried 3 of the lowest paths, and a lower one may exist. Moves between sites and conformers are taken to be faster than the step. One calculator jumped between all these structures, which is the likely cause of any warning on its trajectory's energy.", "known_errors": ["Against 15 barriers of small molecules on Ru, Rh, Ir and NiAl, derived from measurements (three are those of functionals that match molecular beams, one of them RPBE), the mean absolute error was 0.41 eV (46% of the mean size) in rev-vdW-DF2, 0.50 (55%) in r²SCAN+rVV10, 0.35 (39%) in optB88-vdW and 0.16 (18%) in RPBE. On average rev-vdW-DF2 put the 7 from the gas 0.56 eV (77%) too low, the 5 splittings on the surface 0.29 eV (31%) too low and the 3 recombinations 0.28 eV (22%) too high. In rev-vdW-DF2, 29 differences between them of over 0.2 eV (0.87 on average) were 58% off, and 86% had the right sign. So rev-vdW-DF2 missed our pass mark (0.2 eV and 25%, with differences under 50% off and 85% right in sign). RPBE met it. Trends between faces are barely tested. No measured case had a halogen, a precursor or a large ligand, or was on Mo or a silicide.", "In all 26 whole reactions that were checked against tabulated enthalpies (of metal halides, carbonyls and RuO₄), all four methods put the way from the gaseous precursor to the film too far uphill, by a mean 1.6 to 1.9 eV a molecule (47% to 57% of the mean size). Their spread doesn't show this error, and how it's shared among the steps is unknown.", "A random 162 steps were searched again on PET-MAD alone, about three times as hard and from another seed. In rev-vdW-DF2 its top was over 0.1 eV lower (about 14% of a typical barrier) in 24, and that much higher in 11. Only 10 of the lower ones were converged saddles that lead to the products, and those were at most 0.5 eV lower.", "As a test of the program alone, VASP made r²SCAN+rVV10 single points on the same structures for 1099 steps of smaller fragments without spin. Its barriers differed from our DFT code's by a mean 0.004 eV (0.6% of their mean size), and by at most 0.03."], "outcome": "The top is a saddle that was converged on DFT's forces, with a negative curvature along its mode. DFT relaxations from its two sides gave the structures before and after it. Those could stop at 0.05 eV/Å, so either may be a shelf and no true minimum.", "top_above_the_reactants_eV": {"rev-vdW-DF2": 0.93, "r²SCAN+rVV10": 1.28, "optB88-vdW": 0.89, "RPBE": 1.0, "range": "0.39 eV, 38% of their mean size (0.39 eV without RPBE)"}, "reaction_energy_eV": {"rev-vdW-DF2": -0.69, "r²SCAN+rVV10": -0.42, "optB88-vdW": -0.64, "RPBE": -0.7, "range": "0.28 eV, 46% of their mean size (0.27 eV without RPBE)", "signs": "agree"}, "rates": {"about": "By transition-state theory, at kT/h over the highest in free energy of the top and the two sides, with no tunnelling, diffusion or count of equivalent paths. Where two fragments meet, a constant is per site, and is to be multiplied by both coverages. The adsorbate's atoms vibrate harmonically on a rigid slab, with imaginary modes and those under 50 cm⁻¹ raised to that, which understates the entropy of what is loosely bound.", "°C": [200, 300, 400], "forward": {"rev-vdW-DF2_zero_point_change_to_the_top_eV": -0.02, "rev-vdW-DF2_prefactor_over_the_top_at_300_°C_per_s": "2.0e+13", "log10_rate_constant_per_s": {"rev-vdW-DF2": [3.7, 5.4, 6.6], "r²SCAN+rVV10": [-0.1, 2.3, 3.9], "optB88-vdW": [4.0, 5.7, 6.8], "RPBE": [2.9, 4.7, 6.0], "range": [4.1, 3.4, 2.9], "range_without_RPBE": [4.1, 3.4, 2.9]}}, "backward": {"rev-vdW-DF2_zero_point_change_to_the_top_eV": -0.04, "rev-vdW-DF2_prefactor_over_the_top_at_300_°C_per_s": "1.1e+13", "log10_rate_constant_per_s": {"rev-vdW-DF2": [-3.8, -0.9, 1.2], "r²SCAN+rVV10": [-4.8, -1.6, 0.6], "optB88-vdW": [-2.9, -0.1, 1.9], "RPBE": [-4.7, -1.6, 0.6], "range": [1.9, 1.5, 1.3], "range_without_RPBE": [1.9, 1.5, 1.3]}}}, "in_rev-vdW-DF2": {"apart": {"MoF5*": "Mo to 2 Mo and 2 Si; F to 1 Si (×3); F to 1 Mo", "Si*": "Si to 1 Mo and 4 Si", "MoF4*": "Mo to 2 Mo and 1 Si; F to 1 Si (×3)", "SiF*": "Si to 2 Mo and 3 Si"}, "along_the_path": {"before": {"eV_against_the_top_on_the_structures_mesh": -0.36, "parting_Mo1–F2_Å": 1.92, "forming_F2–Si7_Å": 3.12, "bonded": "Mo to 2 Mo and 2 Si; F to 1 Mo and 1 Si; F to 1 Si (×2); Si to 1 Mo and 4 Si"}, "top": {"eV_against_the_top_on_the_structures_mesh": 0.0, "parting_Mo1–F2_Å": 2.31, "forming_F2–Si7_Å": 1.77, "bonded": "Mo to 2 Mo and 2 Si; F to 1 Mo; F to 1 Si (×2); Si to 2 Si"}, "after": {"eV_against_the_top_on_the_structures_mesh": -1.64, "parting_Mo1–F2_Å": 4.3, "forming_F2–Si7_Å": 1.61, "bonded": "Mo to 2 Mo and 3 Si; F to 1 Si (×3); Si to 1 Mo and 4 Si"}}, "at_the_top": {"bonds_to_the_slab_Å": {"Mo1–Si(s)": [2.49, 2.87], "Mo1–Mo(s)": [2.75, 3.02], "F3–Mo(s)": [2.18], "F4–Si(s)": [1.77], "F5–Si(s)": [1.66], "Si7–Si(s)": [2.46, 2.63]}, "own_bonds_Å": {"Mo1–F2": 2.31, "Mo1–F3": 2.06, "Mo1–F4": 2.17, "Mo1–F6": 1.89, "Mo1–Si7": 3.07, "F2–Si7": 1.77}, "bader_charge_e": -1.53, "bader_charges_e": {"Mo1": 1.5, "F2": -0.83, "F3": -0.7, "F4": -0.83, "F5": -0.87, "F6": -0.57, "Si7": 0.76}, "work_function_eV": {"clean": 5.07, "with_it": 5.6}, "d_band_centre_of_the_bonded_atoms_when_clean_eV": -0.19, "moment_of_the_cell_μB": 0.79, "largest_move_of_a_slab_atom_Å": 1.03, "wavenumbers_cm-1": "27i 75 85 91 125 131 138 158 171 182 194 213 243 255 297 342 394 436 499 568 613", "structure_Å": "Mo1 0.00 0.00 0.94; F2 1.37 1.28 2.30; F3 -1.76 1.03 0.72; F4 1.43 -1.50 1.61; F5 -1.68 -1.96 1.10; F6 -0.67 -0.32 2.68; Si7 2.81 1.18 1.28; Mo(s) 0.29 -0.99 -1.61; Mo(s) -1.07 1.88 -1.16; Si(s) 1.35 1.29 -0.70; Si(s) 2.50 -1.22 0.23; Si(s) -1.87 -2.28 -0.52"}}, "notes": ["Past the top further bonds part, to give MoF3* + SiF* + F*, so the path doesn't end at the equation's products, and any backward rate follows only from detailed balance."], "notes_on_the_results": {"doubts": ["MoF5* moves an atom of the slab by 1.09 Å, so it doesn't simply lie on the face as that was cut.", "MoF4* moves an atom of the slab by 0.98 Å, so it doesn't simply lie on the face as that was cut.", "The top moves an atom of the slab by 1.03 Å, so it doesn't simply lie on the face as that was cut."]}, "run_times": ["a search for a fragment's poses with the learned potential PET-MAD (66 atoms): 1,379 s on 16 vCPUs (Intel Xeon).", "a search for a step's saddles with the learned potential PET-MAD (67 atoms): 2,496 s on 16 vCPUs (Intel Xeon).", "rev-vdW-DF2 search for a saddle and its ends in our DFT code, with the learned potential PET-MAD choosing the steps, 2 runs (67 atoms): 845 to 2,910 s each on 16 vCPUs (AMD EPYC, Intel Xeon).", "rev-vdW-DF2 relaxation of a slab in our DFT code (60 atoms): 35 s on 16 vCPUs (Intel Xeon).", "rev-vdW-DF2 single point on a slab in our DFT code, with a search for lower electronic states, 3 runs (60 to 67 atoms): 17 to 202 s each on 16 vCPUs (AMD EPYC).", "r²SCAN+rVV10 single point on a slab in our DFT code, with a search for lower electronic states, 2 runs (60 to 67 atoms): 61 to 314 s each on 16 vCPUs (AMD EPYC, Intel Xeon).", "optB88-vdW single point on a slab in our DFT code, with a search for lower electronic states, 2 runs (60 to 67 atoms): 101 to 180 s each on 16 vCPUs (Intel Xeon).", "RPBE single point on a slab in our DFT code, with a search for lower electronic states, 2 runs (60 to 67 atoms): 34 to 211 s each on 16 vCPUs (Intel Xeon).", "searches for saddles and their ends with a learned potential, and not DFT (67 atoms): 39 s on one shared H100.", "rev-vdW-DF2 force constants of an adsorbate by finite differences in our DFT code, 2 runs (67 atoms): 294 to 784 s each on 16 vCPUs (Intel Xeon)."]}